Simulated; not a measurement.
{"material": "amorphous Al₀.₈Ta₀.₂O₁.₇ on monolayer WS₂", "family": "amorphous insulators on monolayer channels", "design": {"channel": "WS2", "host": "Al", "guest": "Ta", "share": 0.2, "nitrogen": 0}, "what": "one cell of amorphous Al₀.₈Ta₀.₂O₁.₇", "formula": "Al35Ta9O75", "method": "Quenched from the melt with the learned potential PET-MAD, which also gave the vibrations, and relaxed with its cell in r²SCAN (our DFT code). The gap with vibrations is from one snapshot, so its difference from the gap at rest is noisy. A gap is at Γ. It passes over one filled level for every 20 anions, and up to as many empty ones that are spread over fewer than ten atoms. The number of empty levels that are passed over is 0 in r²SCAN, 0 in HSE06, and in dielectric-dependent PBE0 0 at rest and 1 in the snapshot. So those four gaps may not all end on the same level. With no empty level passed over in each, and the same filled ones, the gaps would be 4.32, 5.46, 7.01 and 6.63 eV. Our DFT code is version 0.2.0, and VASP is version 6.6.1, in our patched build r10. PET-MAD gives forces in two ways, as the gradient of its energy and by a quicker direct prediction, which needn't agree with it. This cell was quenched with the gradient, and the glasses in the method's own check against measurements with the direct forces. The optical permittivity is from r²SCAN in VASP.", "check_against_measurements": {"summary": "This method failed its check, against 20 barriers for holes by photoemission on MoS₂ and WS₂ of one or more layers. A change of insulator was 1.31 eV off (root mean square), where 0.5 was allowed and predicting no change gives 1.28. The values were 1.0 eV off, and the worst, one each of TiO₂ and ZnO, 2.5 eV. Three changes of channel on silica were 0.95 eV off, against 0.57. Six conduction edges by internal photoemission were from 0.4 eV too low to 1.4 eV too high. These figures are from before hydrogen was tethered to the anions in the melt. The channel's gap, which the barrier for electrons subtracts, is unchecked, as are the density, the permittivity and the bonds.", "properties": {}}, "caveats": ["By our own rule, a cell is partly crystallised if its cations' strongest Bragg peak is over half a perfect crystal's. Glassy ones have 0.15 to 0.4 of it, and some lie between.", "The hybrid's gaps of these glasses can miss those of real films by about 2 eV either way. Silica's is 9.9 eV against a measured 8.9 (Afanas'ev and Stesmans, 2000)."], "quench_ps": 13.8, "partly_crystallised": false, "density_g_cm3": 4.267, "optical_permittivity_zz": 3.03, "gap_ev": {"r2scan": 4.317, "hse06": 5.457, "dielectric_dependent_pbe0": 7.013, "dielectric_dependent_pbe0_with_vibrations": 6.799}, "cations": {"Al": {"anions_around": 4.371, "median_bond_angstrom": 1.797}, "Ta": {"anions_around": 5.333, "median_bond_angstrom": 1.943}}, "largest_force_left_ev_angstrom": 0.036, "structure_from_learned_potential": {"lattice_angstrom": [[11.317, 0.0, 0.0], [0.0, 11.317, 0.0], [0.0, 0.0, 11.317]], "sites_fractional": [["O", 0.2712, 0.7421, 0.0148], ["O", 0.1347, 0.7429, 0.4078], ["O", 0.3385, 0.6442, 0.5146], ["O", 0.091, 0.572, 0.9465], ["Al", 0.8513, 0.3396, 0.417], ["O", 0.8431, 0.0351, 0.1385], ["Al", 0.0419, 0.9957, 0.3414], ["O", 0.5488, 0.057, 0.7083], ["Al", 0.7668, 0.3692, 0.8269], ["O", 0.3451, 0.5821, 0.8447], ["O", 0.5173, 0.473, 0.255], ["O", 0.7778, 0.733, 0.8284], ["Al", 0.6121, 0.3485, 0.2688], ["O", 0.6472, 0.2601, 0.8363], ["Al", 0.638, 0.7747, 0.1605], ["O", 0.976, 0.2372, 0.0811], ["Al", 0.2795, 0.3523, 0.0606], ["Al", 0.8855, 0.2115, 0.6445], ["Al", 0.9699, 0.9953, 0.7954], ["Al", 0.4108, 0.8379, 0.2138], ["Ta", 0.5874, 0.2414, 0.0044], ["O", 0.5033, 0.2463, 0.3509], ["Ta", 0.6655, 0.5419, 0.586], ["Al", 0.0999, 0.3424, 0.4827], ["O", 0.8832, 0.6282, 0.3226], ["Al", 0.616, 0.199, 0.6996], ["Ta", 0.8839, 0.8821, 0.0979], ["O", 0.4635, 0.9913, 0.1928], ["Al", 0.5938, 0.8923, 0.4253], ["O", 0.9819, 0.8716, 0.2559], ["O", 0.2608, 0.06, 0.0353], ["Al", 0.8738, 0.6295, 0.8992], ["O", 0.9302, 0.4876, 0.1167], ["O", 0.7079, 0.8474, 0.0313], ["O", 0.127, 0.0339, 0.4645], ["O", 0.1143, 0.6561, 0.1579], ["Al", 0.0356, 0.9603, 0.5796], ["Al", 0.9379, 0.571, 0.4623], ["O", 0.5636, 0.4056, 0.0006], ["O", 0.7322, 0.6852, 0.6147], ["O", 0.3669, 0.4151, 0.6571], ["O", 0.2497, 0.8753, 0.2184], ["Al", 0.0831, 0.5142, 0.0967], ["Al", 0.8752, 0.1352, 0.0225], ["O", 0.0855, 0.0807, 0.2184], ["O", 0.9288, 0.7124, 0.5269], ["O", 0.8837, 0.2882, 0.777], ["O", 0.3478, 0.6859, 0.2748], ["O", 0.1494, 0.3781, 0.1474], ["O", 0.5518, 0.8157, 0.298], ["O", 0.8911, 0.0162, 0.9242], ["Al", 0.2296, 0.8683, 0.7677], ["Ta", 0.2448, 0.1246, 0.8822], ["O", 0.691, 0.4386, 0.707], ["O", 0.1294, 0.7751, 0.8487], ["O", 0.5305, 0.0927, 0.9529], ["O", 0.1792, 0.6107, 0.6648], ["O", 0.7825, 0.4988, 0.925], ["O", 0.9385, 0.9444, 0.4532], ["O", 0.8079, 0.4827, 0.488], ["Ta", 0.4361, 0.1485, 0.2271], ["Al", 0.1711, 0.9803, 0.1297], ["O", 0.6992, 0.6279, 0.1261], ["O", 0.9715, 0.0841, 0.6641], ["Ta", 0.8752, 0.8011, 0.3818], ["O", 0.7073, 0.295, 0.3884], ["Al", 0.1019, 0.6294, 0.7986], ["O", 0.2109, 0.2688, 0.5637], ["O", 0.1249, 0.0228, 0.818], ["O", 0.9235, 0.3119, 0.2804], ["O", 0.5178, 0.2509, 0.5902], ["O", 0.3389, 0.969, 0.829], ["O", 0.058, 0.4857, 0.4628], ["O", 0.3023, 0.4415, 0.3755], ["O", 0.3474, 0.1039, 0.5492], ["O", 0.7384, 0.4202, 0.1951], ["Al", 0.6101, 0.2048, 0.4679], ["Al", 0.6522, 0.7738, 0.9047], ["Al", 0.0652, 0.2498, 0.2204], ["Al", 0.1053, 0.7401, 0.0087], ["O", 0.3999, 0.2539, 0.0957], ["O", 0.9387, 0.8755, 0.6995], ["Al", 0.2014, 0.727, 0.546], ["Al", 0.8172, 0.5586, 0.1999], ["O", 0.1589, 0.8634, 0.6217], ["Al", 0.3557, 0.2553, 0.6304], ["O", 0.7339, 0.1879, 0.5981], ["Al", 0.4902, 0.9967, 0.8395], ["O", 0.2137, 0.2765, 0.9412], ["O", 0.5675, 0.6398, 0.9344], ["O", 0.5538, 0.853, 0.8148], ["Al", 0.8656, 0.7377, 0.6852], ["Ta", 0.3554, 0.5728, 0.6758], ["O", 0.1316, 0.2523, 0.3614], ["Al", 0.8629, 0.3397, 0.1338], ["O", 0.5791, 0.0482, 0.45], ["O", 0.9509, 0.6208, 0.7611], ["Ta", 0.4125, 0.5477, 0.3627], ["O", 0.0628, 0.8924, 0.0553], ["O", 0.3427, 0.7705, 0.7101], ["O", 0.3048, 0.1212, 0.313], ["O", 0.5033, 0.8715, 0.5553], ["Al", 0.1954, 0.7311, 0.2685], ["O", 0.4864, 0.7588, 0.0974], ["O", 0.6094, 0.2163, 0.1688], ["O", 0.544, 0.5193, 0.4769], ["Al", 0.2286, 0.1513, 0.4485], ["O", 0.7843, 0.8105, 0.2262], ["Al", 0.6511, 0.5308, 0.0105], ["Al", 0.4764, 0.0288, 0.5711], ["O", 0.9291, 0.7267, 0.0107], ["O", 0.522, 0.6301, 0.6758], ["O", 0.3535, 0.1928, 0.7754], ["Ta", 0.3911, 0.6369, 0.9965], ["O", 0.7687, 0.255, 0.0177], ["O", 0.9503, 0.283, 0.5222], ["O", 0.3352, 0.4999, 0.0652], ["O", 0.7342, 0.8411, 0.4469], ["Al", 0.4933, 0.7842, 0.6845]]}, "structure_after_r2scan": {"lattice_angstrom": [[11.366, -0.002, -0.016], [-0.002, 11.111, -0.265], [-0.016, -0.265, 11.631]], "sites_fractional": [["O", 0.2722, 0.7431, 0.0139], ["O", 0.1315, 0.7387, 0.4036], ["O", 0.3344, 0.6408, 0.5166], ["O", 0.0861, 0.5714, 0.9424], ["Al", 0.8506, 0.3353, 0.4159], ["O", 0.8518, 0.0218, 0.1137], ["Al", 0.0483, 0.9891, 0.343], ["O", 0.5517, 0.0599, 0.7126], ["Al", 0.7731, 0.3814, 0.8044], ["O", 0.3443, 0.5791, 0.8417], ["O", 0.5181, 0.4718, 0.26], ["O", 0.7793, 0.7447, 0.8276], ["Al", 0.6114, 0.3448, 0.2755], ["O", 0.6693, 0.2624, 0.8341], ["Al", 0.633, 0.7689, 0.1635], ["O", 0.9838, 0.2316, 0.0932], ["Al", 0.268, 0.3565, 0.0729], ["Al", 0.8941, 0.2178, 0.6356], ["Al", 0.9717, 0.0112, 0.7804], ["Al", 0.4068, 0.8368, 0.2145], ["Ta", 0.6129, 0.2437, 0.0015], ["O", 0.5064, 0.2458, 0.3556], ["Ta", 0.664, 0.5449, 0.5824], ["Al", 0.1023, 0.3441, 0.4837], ["O", 0.8815, 0.6224, 0.3253], ["Al", 0.6261, 0.1998, 0.6989], ["Ta", 0.8841, 0.8617, 0.1108], ["O", 0.4578, 0.9877, 0.1829], ["Al", 0.589, 0.8867, 0.4302], ["O", 0.9783, 0.8641, 0.2601], ["O", 0.248, 0.0548, 0.0297], ["Al", 0.8707, 0.6354, 0.889], ["O", 0.9196, 0.4856, 0.1148], ["O", 0.7059, 0.8365, 0.0404], ["O", 0.1334, 0.0266, 0.4638], ["O", 0.1112, 0.6595, 0.1508], ["Al", 0.0426, 0.9586, 0.5751], ["Al", 0.9375, 0.569, 0.4607], ["O", 0.5673, 0.4042, 0.0004], ["O", 0.7333, 0.6895, 0.6179], ["O", 0.3728, 0.4155, 0.654], ["O", 0.2451, 0.8738, 0.2175], ["Al", 0.0698, 0.5164, 0.0903], ["Al", 0.8899, 0.1326, 0.0182], ["O", 0.0864, 0.076, 0.2257], ["O", 0.9273, 0.7143, 0.5261], ["O", 0.8981, 0.3162, 0.755], ["O", 0.3435, 0.6868, 0.2778], ["O", 0.1393, 0.3903, 0.1529], ["O", 0.5476, 0.8154, 0.2989], ["O", 0.8853, 0.0604, 0.8883], ["Al", 0.2278, 0.8682, 0.7662], ["Ta", 0.2428, 0.1256, 0.8839], ["O", 0.6826, 0.4361, 0.6949], ["O", 0.1324, 0.7737, 0.8493], ["O", 0.5292, 0.1069, 0.9496], ["O", 0.179, 0.6081, 0.6656], ["O", 0.7798, 0.5052, 0.9115], ["O", 0.9412, 0.9452, 0.4526], ["O", 0.8087, 0.4814, 0.4881], ["Ta", 0.4297, 0.1475, 0.2334], ["Al", 0.1694, 0.9784, 0.1294], ["O", 0.6929, 0.6172, 0.1265], ["O", 0.9848, 0.0923, 0.6531], ["Ta", 0.8716, 0.7994, 0.3867], ["O", 0.7098, 0.283, 0.3888], ["Al", 0.1008, 0.6254, 0.7963], ["O", 0.2111, 0.2722, 0.565], ["O", 0.1263, 0.021, 0.812], ["O", 0.9315, 0.3137, 0.2869], ["O", 0.5204, 0.2413, 0.5947], ["O", 0.3404, 0.9728, 0.8298], ["O", 0.0632, 0.492, 0.4725], ["O", 0.3026, 0.4414, 0.3676], ["O", 0.3449, 0.1013, 0.5592], ["O", 0.7428, 0.4109, 0.2143], ["Al", 0.6092, 0.203, 0.4691], ["Al", 0.6522, 0.7792, 0.905], ["Al", 0.0714, 0.25, 0.2284], ["Al", 0.1103, 0.7385, 0.0045], ["O", 0.3583, 0.2526, 0.1348], ["O", 0.9396, 0.8825, 0.6924], ["Al", 0.1918, 0.7139, 0.5397], ["Al", 0.8084, 0.5537, 0.2044], ["O", 0.1593, 0.8555, 0.6206], ["Al", 0.3527, 0.2539, 0.6375], ["O", 0.7411, 0.1877, 0.5985], ["Al", 0.4903, 0.0047, 0.8383], ["O", 0.209, 0.2783, 0.9498], ["O", 0.5675, 0.6428, 0.9284], ["O", 0.5561, 0.8587, 0.818], ["Al", 0.8667, 0.7436, 0.6843], ["Ta", 0.3553, 0.5762, 0.676], ["O", 0.1413, 0.2517, 0.3639], ["Al", 0.8689, 0.3349, 0.1467], ["O", 0.5765, 0.0448, 0.4544], ["O", 0.9499, 0.6249, 0.7571], ["Ta", 0.4105, 0.5505, 0.3614], ["O", 0.0581, 0.8872, 0.0593], ["O", 0.3471, 0.7711, 0.7171], ["O", 0.315, 0.1046, 0.3307], ["O", 0.504, 0.8713, 0.5603], ["Al", 0.1915, 0.7297, 0.2666], ["O", 0.4835, 0.7487, 0.1031], ["O", 0.5924, 0.224, 0.1617], ["O", 0.5481, 0.5274, 0.4709], ["Al", 0.2328, 0.148, 0.4543], ["O", 0.7795, 0.8031, 0.234], ["Al", 0.6509, 0.5349, 0.9982], ["Al", 0.4791, 0.0348, 0.5765], ["O", 0.9239, 0.7211, 0.0092], ["O", 0.5226, 0.632, 0.6728], ["O", 0.3456, 0.1997, 0.7793], ["Ta", 0.3902, 0.6347, 0.9924], ["O", 0.7796, 0.2497, 0.033], ["O", 0.9536, 0.2817, 0.5132], ["O", 0.3354, 0.5, 0.0609], ["O", 0.7306, 0.8382, 0.45], ["Al", 0.4952, 0.789, 0.6868]]}, "run_times": ["r²SCAN and HSE06 on the channel in our DFT code, 2 runs (3 to 12 atoms): 22 to 28 s each on 16 vCPUs (AMD EPYC, Intel Xeon).", "melt and quench of the film with PET-MAD, 16 runs (136 atoms): 1,854 to 2,427 s each on 4 vCPUs (AMD EPYC).", "relaxation of the sheet on the film with PET-MAD and D3, 16 runs (172 atoms): 475 to 859 s each on 4 vCPUs (AMD EPYC).", "r²SCAN+rVV10 relaxation of the stack in our DFT code, 16 runs (172 atoms): 51 to 138 s each on 16 vCPUs (AMD EPYC, Intel Xeon).", "melt, quench and vibrations of the glass with PET-MAD, on its energy's gradient, 6 runs (119 atoms): 4,141 to 4,448 s each on 4 vCPUs (AMD EPYC).", "r²SCAN relaxation of the glass in our DFT code, 6 runs (119 atoms): 109 to 292 s each on 16 vCPUs (AMD EPYC).", "levels of the glass in our DFT code, once with HSE06 and twice with dielectric-dependent PBE0, 6 runs (119 atoms): 168 to 453 s each on 16 vCPUs (AMD EPYC, Intel Xeon)."]}